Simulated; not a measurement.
{"formula": "BaO", "space_group": "Fm-3m", "property": "a first look at the mean thermal expansion and, from orthorhombic up, each axis's", "method": {"name": "quasi-harmonic phonons in a learned potential, starting from the crystal as relaxed in r²SCAN", "program": "the learned potential PET-OMAD", "settings": {"potential": "PET-OMAD"}, "run_in": "PET-OMAD", "by_quantity": ["bulk modulus: PET-OMAD, Reuss's bound at 300 K, on a structure that the potential relaxed and DFT didn't", "Grüneisen parameter, linear thermal expansion: PET-OMAD, quasi-harmonic to first order, on a structure that the potential relaxed and DFT didn't, at 300 K", "heat capacity: PET-OMAD, quasi-harmonic to first order, at constant pressure, on a structure that the potential relaxed and DFT didn't, at 300 K"], "in_general": "The potential, not DFT, relaxes the crystal, whose phonons are calculated with it pulled and pushed. Grüneisen's relation gives the expansion, at the volume of 0 K. A potential's phonons can change erratically with strain. Which axis expands most is often wrong. The potential gives the forces and stresses. Our own scripts relax the crystal and take its compliance and force constants by finite differences, phonopy interpolates those, and the scripts sum over the modes.", "caveats": ["This first-order formula was chosen here over the full quasi-harmonic one because it matched measured expansions better, and this crystal may have been among those compared."]}, "structure": {"cell": {"a": 5.544}, "sites": [["Ba", "4a", 0, 0, 0], ["O", "4b", 0.5, 0.5, 0.5]], "relaxed_in": "r²SCAN", "starting_structure": "a measured one from the Crystallography Open Database"}, "values": {"mean_linear_thermal_expansion_at_300_K_by_a_learned_potential_in_10⁻⁶/K": 19.1, "mean_linear_thermal_expansion_from_300_to_1000_K_by_a_learned_potential_in_10⁻⁶/K": null, "mean_Grüneisen_parameter_at_300_K_by_a_learned_potential": 2.14, "thermal_pressure_coefficient_at_300_K_by_a_learned_potential_in_MPa/K": 3.99, "Reuss_bulk_modulus_at_300_K_by_a_learned_potential_in_GPa": "66.0 (and 71.4 at 0 K without vibrations)", "heat_capacity_at_constant_pressure_at_300_K_by_a_learned_potential_in_J/(K·mol_of_atoms)": 24.4, "thermal_expansion_along_a_at_300_K_by_a_learned_potential_in_10⁻⁶/K": 19.1, "thermal_expansion_along_b_at_300_K_by_a_learned_potential_in_10⁻⁶/K": 19.1, "thermal_expansion_along_c_at_300_K_by_a_learned_potential_in_10⁻⁶/K": 19.1}, "notes_on_the_results": {"notes": ["Thermal expansion, quasi-harmonic to first order, in the learned potential PET-OMAD, which learned PBEsol. The potential itself relaxed the crystal, to 20.91 Å³ per atom, and every value here is for that structure, which DFT didn't relax. The phonons are on a dense mesh, with the crystal pulled and pushed a little. It leaves out electrons, spins, defects, melting and other changes of phase, and any anharmonicity beyond the modes' shift with strain.", "At 300 K the mean linear coefficient is 19.1 × 10⁻⁶/K. The mean coefficient is 14.8 at 100 K, 18.2 at 200 K, 19.4 at 400 K, 19.6 at 500 K and 19.7 at 700 K. By 1000 K its mean length has changed by over 1.7%, beyond which this first-order theory isn't trusted. At face value, and if the crystal stays solid, it gives an average of 19.6 from 300 to 1000 K, which isn't counted as a result. The modes and the stiffness are kept as at 0 K, so a real crystal's coefficient usually rises further when hot.", "At 300 K the coefficient is the mean Grüneisen parameter, 2.14, times the heat capacity, 1.86 J/(K cm³), over three times the bulk modulus, 69.8 GPa by Reuss's bound, all at the volume that zero-point motion gives at 0 K. The first two multiply to the thermal pressure coefficient, by which the pressure rises at fixed volume: 3.99 MPa/K.", "The lower half of the modes, at 82 cm⁻¹ on average and with 93% of their kinetic energy on Ba, have a Grüneisen parameter of 2.46, and add 11.4 × 10⁻⁶/K to the mean coefficient. For the upper half (221 cm⁻¹, 93% on O) those are 1.81 and 7.7.", "Zero-point motion changes the static crystal's volume by +0.56%, and warming to 300 K by a further +1.31%. That takes the bulk modulus from the static crystal's 71.4 GPa to 66.0. The heat capacity at 300 K is 23.6 J/(K·mol of atoms) at constant volume, and 24.4 at constant pressure."]}, "run_times": {"this_calculation": ["The learned potential PET-OMAD, relaxation (2 atoms): 12 s on 4 vCPUs (AMD EPYC).", "The learned potential PET-OMAD, relaxation, and quasi-harmonic phonons in supercells (2-atom unit cell): 28 s on 4 vCPUs (AMD EPYC).", "Together these used 2.7 vCPU-minutes."]}}